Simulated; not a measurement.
{"formula": "SrSn4Se5", "space_group": "Immm", "property": "orbital make-up of the electronic states", "method": {"name": "r²SCAN+rVV10, with Löwdin's projections of the states", "program": "our DFT code", "known_error": "In our tests on 61 crystals, our DFT code and VASP agreed within 0.05 eV on a centre and 1 point on a share nine times in ten, but another choice of orbitals often changes a share by 10 to 60% of itself, and typically moves a centre by 0.1 eV, or by 0.3 for an early metal's d and 0.7 for a metal's p."}, "notes": ["Our DFT code projects the states on free atoms' orbitals, made orthogonal by Löwdin's method, and our own script averages over energy, so counts and shares are approximate.", "A shell's centre is the mean energy of the middle 80% of its filled states, over all its element's atoms, and its marks are the means around their 10% and 90% points. Its count includes its share of the bonds, so a formally empty shell has one too.", "Energies are from the valence-band top, and states are counted down to −17 eV. A shell may have gaps between its marks, so its centre is a mean and needn't be a level. Weight in a distant band can pull a mark far out, and the centre too.", "The shares of the highest filled and the lowest empty state are means over any states that are degenerate with them. Those within 0.3 eV can differ, since a flatter band nearby can outweigh that state.", "The rest of the states lies in shells that aren't named, such as most elements' outer s, or in no orbital, as between the atoms. Most metals' empty p shells aren't projected on, so their neighbours' counts and shares take in part of that weight.", "The empty d shell of Sr is projected on for the shares, and not for the counts.", "The d shell of Sr is wide enough to take in part of the neighbours' states, so its weight in the filled states can be too high.", "These states are calculated without spin–orbit coupling, which would split Se 4p and Sn 5p."], "caution": "The crystal's structure or ground state is in some doubt; see the notes after the results.", "values": {"filled_shells": {"Sn 5s": {"electrons_per_atom": 1.9, "centre_eV": -6.35, "lower_mark_eV": -9.0, "upper_mark_eV": -1.2}, "Sn 5p": {"electrons_per_atom": 1.7, "centre_eV": null, "lower_mark_eV": null, "upper_mark_eV": -1.8}, "Se 4p": {"electrons_per_atom": 4.7, "centre_eV": -3.33, "lower_mark_eV": -6.3, "upper_mark_eV": -1.5}}, "shares_within_0.3_eV_of_the_valence_band_top_percent": {"Se 4p": 44, "Sn 5s": 32, "Sn 5p": 14, "Sr 4d": 5, "the rest": 5}, "shares_within_0.3_eV_of_the_conduction_band_bottom_percent": {"Sn 5p": 69, "Se 4p": 9, "Sn 5s": 3, "Sr 4d": 1, "the rest": 19}, "shares_of_the_highest_filled_state_percent": {"Se 4p": 48, "Sn 5s": 34, "Sn 5p": 9, "Sr 4d": 4, "the rest": 5}, "shares_of_the_lowest_empty_state_percent": {"Sn 5p": 76, "Se 4p": 3, "the rest": 20}}, "structure": {"cell": {"a": 4.279, "b": 6.045, "c": 21.45}, "sites": [["Sr", "2a", 0, 0, 0], ["Sn", "4i", 0, 0, 0.202], ["Sn", "4i", 0, 0, 0.3991], ["Se", "2d", 0.5, 0, 0.5], ["Se", "4j", 0.5, 0, 0.1039], ["Se", "4j", 0.5, 0, 0.3014]], "relaxed_in": "r²SCAN+rVV10", "starting_structure": "a calculated one from the Alexandria database"}, "ground_state": {"method": "r²SCAN+rVV10", "program": "our DFT code", "energy_above_hull_meV_per_atom": 53, "magnetic_order": "none"}, "notes_on_the_results": {"notes": ["Part of Sn 5p lies far down, among the s bands, which pull its lower mark down to −12.7 eV, and can pull its centre too, which comes out at −4.64 eV, so neither is given as a value.", "The remaining notes are on the crystal's structure and ground state.", "In r²SCAN+rVV10, a gap as narrow as this crystal's is often half the real one, or less."]}, "run_times": {"this_property": ["Our DFT code, r²SCAN+rVV10 single point with density of states, 2 runs (10 atoms, 7×7×7 k-mesh, 13×13×13 k-mesh for the density of states): 37 to 45 s each on 16 vCPUs (AMD EPYC).", "Of these, the runs added for the analysis of the shells (methods run: r²SCAN+rVV10) used 12 vCPU-minutes.", "Of these, the runs added for the analysis of the band edges (methods run: r²SCAN+rVV10) used 9.9 vCPU-minutes.", "A calculation may also rest on runs that weren't added for it."]}}